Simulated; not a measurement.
{"formula": "Na4Ce3NdS8", "space_group": "R-3m", "property": "band gap", "method": {"name": "HSE06, without phonons or spin–orbit coupling", "program": "our DFT code", "known_error": "We have no test on such magnets, and in our tests on 44 magnetic insulators of 3d metals HSE06 missed the measured gap by 0.7 eV on average."}, "notes": ["Whether the gap is direct is left open, since the calculated cell is nearly 4 copies of a smaller one, whose bands it folds together.", "Real 4f levels can lie within the gap, and absorb light below it.", "The remaining notes are on the crystal's structure and ground state.", "Nd is calculated as trivalent, with its 4f electrons held in the core, so their moment and levels are left out. Its PAW file is pslibrary's, regenerated with an added f projector that was set by agreement with VASP.", "r²SCAN leaves the 4f electron of trivalent Ce at the Fermi level, which can make an insulator a metal. A partly filled 4f shell has several states in r²SCAN, and a calculation can end in one that is up to 0.1 eV per atom above the lowest.", "r²SCAN can choose the wrong magnetic order, or give one to a crystal that really has none."], "caution": "The crystal's structure or ground state is in some doubt; see the notes after the results.", "structure": {"cell": {"a": 8.316, "c": 19.871}, "sites": [["Na", "3a", 0, 0, 0], ["Na", "9e", 0.5, 0, 0], ["Ce", "9d", 0.5, 0, 0.5], ["Nd", "3b", 0, 0, 0.5], ["S", "6c", 0, 0, 0.245], ["S", "18h", 0.1673, 0.8327, 0.0883]], "relaxed_in": "r²SCAN", "starting_structure": "a calculated one from the Alexandria database"}, "values": {"band_gap_eV": 2.89, "gap_type": null, "least_direct_gap_eV": null}, "ground_state": {"method": "r²SCAN", "program": "our DFT code", "energy_above_hull_meV_per_atom": 0, "band_gap_eV": 0.81, "magnetic_order_without_the_4f_moments_of_Nd": "ferrimagnetic", "kind_of_order_is_decided_in_this_method": false}, "notes_on_the_results": {"notes": ["The remaining notes are on the crystal's structure and ground state.", "The magnetic order is undecided, since the lowest states are too close to rank with confidence."]}, "run_times": {"this_property": ["Our DFT code, HSE06 single point with band energies (16 atoms, 3×3×3 k-mesh, bands at 5 k-points, spin-polarised): 15 min on 16 vCPUs (Intel Xeon)."]}}